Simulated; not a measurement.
{"fragment": "Mo", "formula": "Mo", "face": "Mo(110)", "about": "Part of a network of reactions for the thermal atomic layer deposition of Mo on itself. The slab was cut from the crystal at rev-vdW-DF2's lattice (a = 3.149 Å), and is 6.7 Å thick, with its lowest 50% of atoms held. In rev-vdW-DF2's tests of this slab with Cl, CO and an adatom, a finer k-mesh than the energies' moved an energy of adsorption by up to 0.03 eV (1.5%), a wider cell (where the site was the same) by 0.02 eV (0.8%), and more held layers by 0.02 eV (0.9%), where the percentages are of those energies' mean size. ", "method": "Plane-wave PAW DFT. rev-vdW-DF2 made the structures and vibrations, from starts that learned potentials proposed, and r²SCAN+rVV10, optB88-vdW and RPBE are single points on those structures. optB88-vdW is close kin to rev-vdW-DF2, so their agreement shows little, and RPBE has no dispersion, so it binds large fragments too weakly. A star marks what is adsorbed. Each fragment is alone in its cell on a clean face, where a film that grows is crowded and rough. Energies are electronic, with no zero-point energy unless they say so. The slab is Mo64, with its lowest 32 atoms held, in a cell of 1.12 nm² by 22.5 Å, with a dipole correction. Its k-mesh is 2×2 shifted for structures and 3×3 for energies, which are extrapolated from a Gaussian smearing of 0.2 eV. Each energy had a search for lower electronic states. rev-vdW-DF2's also tested for a magnet, and the other methods have spin only where it found one. Free molecules and solids were relaxed in rev-vdW-DF2 too, in cells and meshes of their own, and each method has one cutoff for them and the slab. Atoms count as bonded within 1.22 times the sum of their covalent radii plus 0.1 Å, and hollows of different stacking aren't told apart. Wavenumbers are with the slab held still, so by the reduced mass the stretch of a bond to one of its atoms is too low, by up to about half where that atom is much the lighter.", "search": "The learned potential PET-MAD relaxed 32 starts, which were made by docking it at random sites. Another learned potential relaxed 48 more starts. DFT relaxed 3 of the proposed structures.", "known_errors": ["Against 9 binding energies of H, O and small molecules on Ru, Rh and Ir, derived from measurements, the mean absolute error was 0.33 eV (29% of the mean size) in rev-vdW-DF2, 0.49 (43%) in r²SCAN+rVV10, 0.33 (29%) in optB88-vdW and 0.29 (25%) in RPBE. In rev-vdW-DF2, all of them were too strong. RPBE's error is mostly that of NH₃ and two alkanes, which it binds too weakly or not at all. In rev-vdW-DF2, 7 differences between them of over 0.2 eV (0.61 on average) were 25% off, and 100% had the right sign. So rev-vdW-DF2 missed our pass mark (0.2 eV and 25%, with differences under 50% off and 85% right in sign). Trends between faces are barely tested. No measured case had a halogen, a precursor or a large ligand, or was on Mo or a compound.", "A random 75 early fragments were searched again, about three times as hard and from another seed. In rev-vdW-DF2 that found a state over 0.1 eV lower (3% of a mean formation energy) in 6 of them, by at most 0.8 eV. The larger ones among them had had about 50 to 65 starts on PET-MAD, where later ones have 112."], "formation_energy_eV": {"reaction": "Mo(solid) → Mo*", "rev-vdW-DF2": 1.12, "r²SCAN+rVV10": 1.18, "optB88-vdW": 1.03, "RPBE": 0.99, "range": "0.19 eV, 18% of their mean size (0.15 eV without RPBE)", "signs": "agree"}, "in_rev-vdW-DF2": {"bonded": "Mo to 4 Mo", "bonds_to_the_slab_Å": {"Mo1–Mo(s)": [2.39, 2.39, 2.81, 2.81]}, "bader_charge_e": -0.1, "work_function_eV": {"clean": 4.84, "with_it": 4.5}, "d_band_centre_of_the_bonded_atoms_when_clean_eV": -0.21, "largest_move_of_a_slab_atom_Å": 0.09, "wavenumbers_cm-1": "57 136 233", "structure_Å": "Mo1 0.00 0.00 1.80; Mo(s) -0.92 -1.30 0.03; Mo(s) -1.82 1.29 0.09; Mo(s) 1.82 -1.29 0.09; Mo(s) 0.92 1.30 0.03"}, "run_times": ["a search for a fragment's poses with the learned potential PET-MAD (65 atoms): 32 s on 16 vCPUs (AMD EPYC).", "relaxations with a learned potential, and not DFT (65 atoms): 6 s on one shared H100.", "rev-vdW-DF2 relaxation of a slab, 4 runs (64 to 65 atoms): 29 to 123 s each on 16 vCPUs (AMD EPYC).", "rev-vdW-DF2 single point on a slab, with a search for lower electronic states, 3 runs (64 to 65 atoms): 19 to 242 s each on 16 vCPUs (AMD EPYC).", "r²SCAN+rVV10 single point on a slab, with a search for lower electronic states, 2 runs (64 to 65 atoms): 123 to 205 s each on 16 vCPUs (AMD EPYC).", "optB88-vdW single point on a slab, with a search for lower electronic states, 2 runs (64 to 65 atoms): 30 to 37 s each on 16 vCPUs (AMD EPYC).", "RPBE single point on a slab, with a search for lower electronic states, 2 runs (64 to 65 atoms): 32 to 39 s each on 16 vCPUs (AMD EPYC).", "rev-vdW-DF2 force constants of an adsorbate by finite differences in the DFT code (65 atoms): 72 s on 16 vCPUs (AMD EPYC)."]}